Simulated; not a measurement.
{"formula": "ZrRuIn5", "space_group": "P4/mmm", "property": "Mössbauer parameters", "of": {"nucleus": "99Ru"}, "method": {"name": "r²SCAN", "program": "dft", "known_error": "In our tests its isomer shifts missed 11 measured ones by 0.06 mm/s on average, of a range of 1.9."}, "notes": ["The parameters are for atoms at rest. Velocities are for the γ ray of 89.4 keV. The coupling is eQVzz, for the excited level's tabulated quadrupole moment Q of +231 mb (Stone, IAEA, INDC(NDS)-0833, 2021).", "The isomer shift is against Ru metal, from the density at the nucleus by a straight line that is fitted to the measured shifts of 11 sites. Four of those are complex ions, which we calculated in salts of our own choice. We haven't compared this nucleus's calculated couplings with measured ones.", "Spin–orbit coupling is left out, which can move the gradients at and beside In. In our tests it moved some heavy elements' by next to nothing, and Bi's in Bi₂Se₃ by over half."], "structure": {"cell": {"a": 4.532, "c": 7.373}, "sites": [["Zr", "1a", 0, 0, 0], ["Ru", "1b", 0, 0, 0.5], ["In", "1c", 0.5, 0.5, 0], ["In", "4i", 0, 0.5, 0.2973]], "relaxed_in": "r²SCAN", "starting_structure": "a guess, made by putting other elements into a known structure and scaling its cell"}, "values": {"sites": {"Ru": {"isomer_shift_mm_per_s": -0.66, "quadrupole_coupling_mm_per_s": 0.15, "Vzz_1e21_V_per_m2": 1.92, "asymmetry": 0, "Vzz_axis": "along c"}}}, "ground_state": {"method": "r²SCAN", "program": "dft", "energy_above_hull_meV_per_atom": 48, "magnetic_order": "none"}, "notes_on_the_results": {"notes": ["By Löwdin's projections, Ru's d orbitals hold 7.72 electrons, and dxy + dx²−y² − (dxz + dyz)/2 − dz² is +0.06, with z along the axis of Vzz. These counts move charge from anions to cations, so they compare only between sites with like neighbours, and to about 0.03 electron. A positive imbalance makes Vzz more positive, but uneven p orbitals, which aren't counted, often outweigh it."]}, "run_times": {"this_property": ["r²SCAN single point with electric field gradients (7 atoms, 2,592 k-points): 11 s on 16 vCPUs (AMD EPYC).", "r²SCAN single point with electric field gradients (7 atoms, 1,176 k-points): 21 s on 4 vCPUs (AMD EPYC).", "r²SCAN single point (7 atoms, 576 k-points): 20 s on 4 vCPUs (AMD EPYC).", "Together these used 5.7 vCPU-minutes."]}}